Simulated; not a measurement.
{"title": "The resistivity that dilute N adds to Mo", "method": "Plane-wave PAW DFT in our DFT code, at 570 eV with a Fermi–Dirac smearing of 0.1 eV. In a small cell of 64 sites, r²SCAN relaxed each defect from one or more shaken starts with no symmetry, and the lowest end was searched for lower electronic and magnetic states in each functional but LAK, which is run without spin, and only where r²SCAN finds no moment. A moment that gains under 0.01 eV is dropped. That form, and up to two within 0.2 eV of it, were then relaxed with their symmetry held in a large cell of 216 sites at the crystal's own lattice, which chose between them. The resistivity is that of a lone defect in the infinite metal, to all orders in the large cell's self-consistent potential (on 3×3×3 k-points), and is averaged over its equivalent sites and orientations. One at.% is one defect for each 100 of the crystal's atoms. PBEsol, RPBE and LAK take the same structure, scaled to their own volume of the crystal. It's the cold, dilute limit, with no phonons, clusters or Kondo effect, and with no spin–orbit coupling unless that is named.", "our tests": "In our r²SCAN tests on about ten symmetric defects in six good metals, a denser mesh or a smearing of 0.04 eV changed the resistivity by at most 2%, and a cell of half the size by at most 4% (or 5% for one very weak scatterer). On 28 impurities' places, about twice as many fresh starts of the same kinds found nothing lower by more than about 0.01 eV, but other kinds of start often did. The functionals' spread is no bound on the error. Every guest between the sites also had a separate search, which began with it in a host atom's place. That found a lower form for about one in twelve, all in compounds, and their records give that form or tell of it. About half of all the guests between the sites also had a wider search in VASP, which led to a form lower than ours for about 4% of them, so some of the rest probably have one too. Where H, B, C, N, O, F, P, S, Cl or Ar stands for a host atom, it was also searched from farther off that site. That found a lower form or pair at about one site in five, as their records say. Other guests had that search only in a few roomy hosts. About 600 of the searched sites also had a wider search in VASP, which led to a still lower form or pair at about 4% of them, so some of the rest probably have one too.", "lab check": "This method passed its lab check on elemental metals. The main method differed from the measured residual resistivities of 67 solutes and vacancies, in 12 elemental metals, by 30% on average, where our limit for passing is 35%. The 6 vacancies were off by a factor of 1.6 on average (5 too high), and the 12 solutes in cobalt by a factor of 1.6 on average (11 too low). The worst was a magnetic solute, too low by a factor of 4.9 in r²SCAN, but within a quarter in three other functionals. The main method differed from 6 less certain values, among them Ru's only two, by a factor of 2.3 on average. We found no measurement for Rh, Ir or a compound.", "host": {"formula": "Mo", "structure": "bcc", "space group": "Im-3m (229)", "a, b and c in r²SCAN, Å": [3.151, 3.151, 3.151]}, "defects": [{"defect": "N between the sites", "the added resistivity in the dilute limit, in µΩ·cm per at.%, as a mean over directions": {"r²SCAN": 6.14, "PBEsol": 5.69, "RPBE": 6.04, "LAK": 6.99}, "the methods' range, as % of their mean": 21, "that resistivity from the small cell, in r²SCAN": {"relaxed": 6.16}, "the relaxed defect, in r²SCAN": {"nearest atoms' distances from it, Å (and those of their sites in the perfect crystal)": ["2 Mo at 1.94 (1.58)", "4 Mo at 2.18 (2.23)"], "largest move of a host atom, Å": 0.36, "swelling of the crystal at a fixed number of sites, Å³, from the stress": 8.1, "Bader charge, e": -1.55}, "search": {"starts": 3, "of which ended in this form": 3}}, {"defect": "N bound to a vacancy on the Mo site", "the added resistivity in the dilute limit, in µΩ·cm per at.%, as a mean over directions": {"r²SCAN": 8.05, "PBEsol": 7.43, "RPBE": 7.88, "LAK": 9.19}, "the methods' range, as % of their mean": 22, "that resistivity from the small cell, in r²SCAN": {"relaxed": 7.96, "with the host's atoms left on their sites": 8.13}, "the relaxed defect, in r²SCAN": {"nearest atoms' distances from it, Å (and those of their sites in the perfect crystal)": ["1 Mo at 2.03 (1.78)", "4 Mo at 2.12 (2.24)"], "largest move of a host atom, Å": 0.25, "distance from the site's middle, Å": 1.37, "swelling of the crystal at a fixed number of sites, Å³, from the stress": -3.1, "Bader charge, e": -1.41}, "search": {"starts": 4, "of which ended in this form": 4}}], "where it sits": {"about": "Each place's energy over the lowest one's, in eV, with any host atom that it replaces returned to the crystal. Vibrations are left out, and this doesn't say how much dissolves.", "between the sites": {"r²SCAN": 0.0, "PBEsol": 0.0, "RPBE": 0.0}, "bound to a vacancy on the Mo site": {"r²SCAN": 1.16, "PBEsol": 1.02, "RPBE": 0.94}}, "series": ["The resistivity of N between the sites in conductors for wiring", "The resistivity of foreign atoms between the sites of Mo", "The resistivity of N in place of an atom in conductors for wiring", "The resistivity of foreign atoms on the Mo site of Mo"], "structures, in r²SCAN": {"crystal": {"primitive vectors, Å": [[-1.5755, 1.5755, 1.5755], [1.5755, -1.5755, 1.5755], [1.5755, 1.5755, -1.5755]], "atoms, Å": ["Mo 0 0 0"], "supercell, in primitive vectors": [[6, 0, 0], [0, 6, 0], [0, 0, 6]]}, "N between the sites": {"place in the crystal, Å": [1.576, 1.576, 0.0], "nearest atoms, from there": ["N 0 0 0", "Mo 0 0 -1.937", "Mo 0 0 1.937", "Mo -1.543 -1.543 0", "Mo 1.543 -1.543 0", "Mo -1.543 1.543 0", "Mo 1.543 1.543 0", "Mo 0 -3.157 1.604", "Mo 3.157 0 -1.604", "Mo -3.157 0 -1.604", "Mo -3.157 0 1.604", "Mo 0 3.157 -1.604", "Mo 3.157 0 1.604", "Mo 0 3.157 1.604", "Mo 0 -3.157 -1.604", "Mo 1.598 1.598 -3.203", "Mo -1.598 1.598 -3.203", "Mo -1.598 -1.598 3.203", "Mo 1.598 -1.598 3.203", "Mo -1.598 1.598 3.203", "Mo 1.598 1.598 3.203", "Mo 1.598 -1.598 -3.203", "Mo -1.598 -1.598 -3.203"]}, "N bound to a vacancy on the Mo site": {"place in the crystal, Å": [0.0, 0.0, 0.0], "nearest atoms, from there": ["N 0 1.37 0", "Mo 1.494 1.508 -1.494", "Mo -1.494 1.508 -1.494", "Mo -1.494 1.508 1.494", "Mo 1.494 1.508 1.494", "Mo -1.575 -1.59 1.575", "Mo 1.575 -1.59 1.575", "Mo 1.575 -1.59 -1.575", "Mo -1.575 -1.59 -1.575", "Mo 0 -3.116 0", "Mo 3.149 -0.04 0", "Mo -3.149 -0.04 0", "Mo 0 -0.04 3.149", "Mo 0 -0.04 -3.149", "Mo 0 3.401 0", "Mo -3.141 -0.001 3.141", "Mo 3.141 -0.001 3.141", "Mo 3.141 -0.001 -3.141", "Mo -3.141 -0.001 -3.141", "Mo 0 3.15 -3.142", "Mo 3.142 3.15 0", "Mo -3.142 3.15 0", "Mo 0 3.15 3.142", "Mo 0 -3.158 3.147", "Mo 0 -3.158 -3.147", "Mo 3.147 -3.158 0", "Mo -3.147 -3.158 0"]}}, "run_times": ["r²SCAN relaxation of the perfect crystal in our DFT code (1 atoms): 5 s on 8 vCPUs (AMD EPYC).", "r²SCAN relaxations from several starts, without symmetry, in our DFT code, 2 runs (64 to 65 atoms): 786 to 931 s each on 16 vCPUs (AMD EPYC).", "r²SCAN search for lower electronic states in our DFT code, 2 runs (64 to 65 atoms): 409 to 860 s each on 16 vCPUs (AMD EPYC).", "PBEsol stresses of the perfect crystal, for its volume, in our DFT code (1 atoms): 10 s on 8 vCPUs (AMD EPYC).", "PBEsol search for lower electronic states in our DFT code, 2 runs (64 to 65 atoms): 213 to 295 s each on 16 vCPUs (AMD EPYC).", "RPBE stresses of the perfect crystal, for its volume, in our DFT code (1 atoms): 6 s on 8 vCPUs (AMD EPYC).", "RPBE search for lower electronic states in our DFT code, 2 runs (64 to 65 atoms): 171 to 367 s each on 16 vCPUs (AMD EPYC).", "r²SCAN relaxation in our DFT code, 2 runs (216 to 217 atoms): 179 to 512 s each on 16 vCPUs (AMD EPYC).", "r²SCAN residual resistivity in our DFT code, 4 runs (64 to 217 atoms): 57 to 352 s each on 16 vCPUs (AMD EPYC).", "PBEsol residual resistivity in our DFT code, 2 runs (216 to 217 atoms): 305 to 335 s each on 16 vCPUs (AMD EPYC).", "RPBE residual resistivity in our DFT code, 2 runs (216 to 217 atoms): 329 to 391 s each on 16 vCPUs (AMD EPYC).", "LAK stresses of the perfect crystal, for its volume, in our DFT code (1 atoms): 7 s on 8 vCPUs (AMD EPYC).", "LAK residual resistivity in our DFT code, 2 runs (216 to 217 atoms): 393 to 394 s each on 16 vCPUs (AMD EPYC).", "r²SCAN single point on the perfect supercell in our DFT code, 2 runs (64 to 216 atoms): 11 to 47 s each on 16 vCPUs (AMD EPYC).", "PBEsol single point on the perfect supercell in our DFT code (216 atoms): 40 s on 16 vCPUs (AMD EPYC).", "RPBE single point on the perfect supercell in our DFT code (216 atoms): 51 s on 16 vCPUs (AMD EPYC).", "r²SCAN stresses of the perfect crystal, for its volume, in our DFT code (1 atoms): 6 s on 8 vCPUs (AMD EPYC).", "r²SCAN residual resistivity in our DFT code, in which at least one calculation stopped for want of memory: 324 s on 16 vCPUs (AMD EPYC).", "r²SCAN residual resistivity in our DFT code (216 atoms): 27 s on one H200."]}